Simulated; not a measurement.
{"formula": "AgNbWO6", "space_group": "P-31c", "property": "dielectric response", "method": {"name": "r²SCAN perturbation theory, at 0 K", "program": "dft", "known_error": "In our tests against measurements, in r²SCAN, electronic permittivities over 5, in transition metals' compounds, were typically 16% too high (12 crystals)."}, "notes": ["The indices and the reflectance, at normal incidence, hold well below the gap and above the vibrations, and the polarisability is by Clausius and Mossotti's relation. A single permittivity is a mean over directions, and the single index and the reflectance follow from the mean electronic permittivity. The principal indices are listed lowest first, and the birefringence is their spread.", "Tensors have x along a and y in the plane of a and b, and a Born tensor is that of the atom at its site's listed position, with a row for each direction of the field.", "The listed frequencies are harmonic, at Γ and transverse, with each degenerate set given once, and a negative one is imaginary. Stability away from Γ wasn't calculated.", "The values leave out spin–orbit coupling.", "The remaining notes are on the crystal's structure and ground state.", "r²SCAN puts Cu's and Ag's filled d levels too high, so such a compound's gap is typically 0.8 to 1.5 eV too narrow, and can close.", "With spin–orbit coupling a gap in r²SCAN is usually too narrow, so it needn't be nearer the real one than the gap without."], "values": {"static_permittivity": null, "electronic_permittivity": 5.78, "ionic_permittivity": null, "refractive_index": 2.4, "principal_refractive_indices": [2.155, 2.52, 2.52], "birefringence": 0.365, "reflectance_below_the_gap": 0.17, "electronic_polarisability_Å3_per_formula_unit": 17.4, "static_permittivity_tensor": null, "electronic_permittivity_tensor": [[6.35, 0, 0], [0, 6.35, 0], [0, 0, 4.64]], "born_charges_e": [{"site": "Ag", "mean": 1.34, "tensor": [[1.31, -0.03, 0], [0.03, 1.31, 0], [0, 0, 1.41]]}, {"site": "Nb", "mean": 6.52, "tensor": [[8.12, 0, 0], [0, 8.12, 0], [0, 0, 3.31]]}, {"site": "W", "mean": 7.53, "tensor": [[9.03, 0, 0], [0, 9.03, 0], [0, 0, 4.55]]}, {"site": "O", "mean": -2.57, "tensor": [[-3.82, -1.45, 0.2], [-1.5, -2.34, -0.68], [0.06, -0.5, -1.54]]}], "infrared_active_frequencies_cm-1": [-115, 80, 91, 95, 158, 228, 250, 277, 409, 462, 502, 563, 570, 666], "permittivity_that_each_adds": null, "other_optical_frequencies_cm-1": [-117, 36, 75, 98, 182, 242, 246, 252, 261, 279, 418, 457, 487, 553, 657, 663, 688, 692, 785, 787], "highest_polar_longitudinal_frequency_cm-1": 705}, "structure": {"cell": {"a": 5.236, "c": 9.983}, "sites": [["Ag", "2b", 0, 0, 0], ["Nb", "2c", "1/3", "2/3", 0.25], ["W", "2d", "2/3", "1/3", 0.25], ["O", "12i", 0.0094, 0.3857, 0.6424]], "relaxed_in": "r²SCAN", "starting_structure": "a calculated one from the Alexandria database"}, "ground_state": {"method": "r²SCAN", "program": "dft", "energy_above_hull_meV_per_atom": 64, "magnetic_order": "none"}, "notes_on_the_results": {"notes": ["The static permittivity is too unsure to count as a result. A vibration at Γ is imaginary, at 117i cm⁻¹, so in r²SCAN the crystal would distort, unless zero-point motion or heat holds it. The ions' response holds only at a minimum. Moving the atoms along the vibration at 117i cm⁻¹ would lower the space group to P-3. From the electrons and the real vibrations alone, the static permittivity would be 37.0 in the plane of a and b and 8.64 along c, with a mean of 27.5.", "The lowest optical vibration's kinetic energy is 55% Nb and 45% W, and the highest one's 100% O.", "The structure's symmetry forbids piezoelectricity."]}, "run_times": {"this_property": ["r²SCAN DFPT Γ-point phonons, permittivity and Born charges with their ground state (18 atoms, 75 k-points, further k-points of its own for the field's response): 79 s on 16 vCPUs (Intel Xeon)."]}}